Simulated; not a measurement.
{"formula": "Rb2Cr2O(AsO4)2", "space_group": "Pnma", "property": "effective masses", "method": {"name": "r²SCAN+U without spin–orbit coupling or phonons, as the bare bands' conductivity masses, averaged over each edge's carriers at 300 K", "program": "The DFT code and BoltzTraP2 26.3.1"}, "notes": ["A carrier's mass is the harmonic mean over directions.", "The distance to the next band is the least at one k-point, among the states within 0.1 eV of the edge.", "A density-of-states mass is that of one band with both spins which would hold as many carriers.", "The moments are held in their order, which a real crystal may have lost at 300 K. Another order, even of nearly the same energy, can halve or double a heavy mass.", "Values are capped at 50 mₑ. A heavier mass is only rough, and the interpolation's noise can make it far too light.", "These masses can depend strongly on the U, and with the same U two codes differed by a quarter in one of our tests. Real carriers in such a crystal may hop as small polarons, which are left out.", "Coordinates of k are in the reciprocal axes of the conventional cell.", "The remaining notes are on the crystal's structure and ground state.", "In our tests on oxides, the gap in r²SCAN with a U missed measured ones by 0.5 eV on average, and was about as often too wide as too narrow.", "r²SCAN+U can choose the wrong magnetic order, or give one to a crystal that really has none."], "caution": "Some of these results are doubtful; see the notes after them.", "structure": {"cell": {"a": 8.582, "b": 5.678, "c": 18.519}, "sites": [["Rb", "4c", 0.0358, 0.25, 0.2303], ["Rb", "4c", 0.1024, 0.25, 0.6377], ["Cr", "4a", 0, 0, 0], ["Cr", "4c", 0.2229, 0.25, 0.4416], ["As", "4c", 0.1806, 0.25, 0.8601], ["As", "4c", 0.3241, 0.25, 0.0536], ["O", "4c", 0.0055, 0.25, 0.478], ["O", "4c", 0.0366, 0.25, 0.9267], ["O", "4c", 0.0882, 0.25, 0.7821], ["O", "4c", 0.3122, 0.25, 0.1427], ["O", "4c", 0.4465, 0.25, 0.4335], ["O", "8d", 0.2033, 0.5075, 0.3694], ["O", "8d", 0.2293, 0.0038, 0.0198]], "relaxed_in": "r²SCAN+U (U = 1 eV on Cr)", "starting_structure": "a calculated one from the Materials Project"}, "values": {"electron_mass_mₑ": 2.4, "electron_masses_by_direction_mₑ": {"along b": 0.84, "along a": 24, "along c": "over 50"}, "electron_density_of_states_mass_mₑ": 3.2, "effective_density_of_conduction_states_at_300_K_per_cm3": 1.4e+20, "conduction_bottom_at": "zone-boundary point k = (0, 0.5, 0)", "distance_to_the_next_conduction_band_of_its_spin_eV": 0.0, "distance_to_the_conduction_bottom_of_the_other_spin_eV": 0.04, "hole_mass_mₑ": 5.9, "hole_masses_by_direction_mₑ": {"along b": 2.0, "along a": "over 50", "along c": "over 50"}, "hole_density_of_states_mass_mₑ": 3.5, "effective_density_of_valence_states_at_300_K_per_cm3": 1.6e+20, "valence_top_at": "zone-boundary point k = (0, 0.5, 0)", "distance_to_the_next_valence_band_of_its_spin_eV": 0.11, "distance_to_the_valence_top_of_the_other_spin_eV": 0.12}, "ground_state": {"method": "r²SCAN+U", "program": "dft", "energy_above_hull_meV_per_atom": 0, "magnetic_order": "ferrimagnetic", "kind_of_order_is_decided_in_this_method": false}, "notes_on_the_results": {"notes": ["Electrons, whose edge lies at the zone-boundary point k = (0, 0.5, 0): 0.84 mₑ along b, 24.0 along a and 410 along c, with a harmonic mean of 2.43. Their density-of-states mass, that of one band with both spins which would hold as many carriers as all their valleys do, is 3.19 mₑ. At the edge's own wavevector, the next band of its spin lies 0.02 eV higher. Among the states within 0.1 eV of the edge, that vertical distance falls to zero. The other spin's edge lies about 0.04 eV higher.", "Holes, whose edge lies at the zone-boundary point k = (0, 0.5, 0): 2.00 mₑ along b, 84 along a and over 100000 along c, with a harmonic mean of 5.86. Their density-of-states mass, that of one band with both spins which would hold as many carriers as all their valleys do, is 3.48 mₑ. At the edge's own wavevector, the next band of its spin lies 0.12 eV lower. Among the states within 0.1 eV of the edge, that vertical distance falls to about 0.11 eV. The other spin's edge lies about 0.12 eV lower.", "The remaining notes are on the crystal's structure and ground state.", "The magnetic order is undecided, since the lowest states are too close to rank with confidence.", "In rougher runs, whose k-points may differ, another magnetic order lies only 1.1 meV per Cr above the one that is given, and has a gap in r²SCAN+U that is about 0.4 eV wider.", "In its magnetic order, a distortion shifts atoms by up to 0.01 Å, which is averaged out in the structure that is given."], "on_the_method": {"known_error": "We have no test on magnets or on bands as narrow as its holes', whose masses depend strongly on the functional and the U, and whose real carriers often hop as small polarons."}}, "run_times": {"this_property": ["r²SCAN+U single point with band energies, 9 runs (60 atoms, 48 k-points, spin-polarised): from 2.4 min (bands at 1 k-point) to 17 min (bands at 160 k-points) on 16 vCPUs (Intel Xeon), summing to 96 min.", "BoltzTraP2, band interpolation and Boltzmann transport (60 atoms, 9 bands, 391 irreducible k-points): 7 s on 4 vCPUs (AMD EPYC).", "Together these used 26 vCPU-hours."]}}